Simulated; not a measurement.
{"formula": "BaTa2V2O11", "space_group": "R-3m", "property": "surface energy and band edges", "of": {"face": "(1 0 -1 4)", "termination": "half a plane of Ta2O6, with V at 0.36 Å beneath it as cut"}, "method": {"name": "r²SCAN on a slab, with HSE06 for the band edges that are marked so", "program": "dft", "known_error": "In our tests on ten faces, ionisation energies were on average 0.4 eV off in HSE06 and 0.8 in r²SCAN, and up to 1.1 and 1.7 too low (MgO), and seven faces' affinities 0.3 and 0.4 eV off on average, and up to 0.9 and 1.2; the surface energy is untested."}, "notes": ["The cut leaves half of one plane on each side, and a face that ends in a whole plane can have very different values.", "The cut breaks 9.5 Ba–O (2.82 to 3.21 Å), 6.3 Ta–O (1.90 to 2.05 Å) and 3.2 V–O (1.64 Å) bonds per nm², for the two new faces together.", "The slab is bare and stoichiometric. A learned potential (PET-OMat) chose its cut and starting positions, from which r²SCAN relaxed it, with its middle held. A reconstruction may have been missed.", "The remaining notes are on the crystal's structure and ground state.", "In our tests on thirteen oxides of pentavalent V, the gap in r²SCAN was from 13% narrower than the measured one to 30% wider, and more often wider.", "With spin–orbit coupling a gap in r²SCAN is usually too narrow, so it needn't be nearer the real one than the gap without."], "caution": "Some of these results are doubtful; see the notes after them.", "values": {"surface_energy_J_per_m2": 0.75, "ionisation_energy_eV": 8.32, "electron_affinity_eV": 5.24, "ionisation_energy_hse06_eV": 9.05, "electron_affinity_hse06_eV": 4.94, "gap_at_face_eV": 3.07, "tensile_surface_stress_averaged_over_directions_N_per_m": -0.6, "outer_atoms_move_out_from_slab_middle_A": {"Ta": -0.1, "O": {"least": -0.14, "greatest": 0.98}}}, "structure": {"cell": {"a": 5.552, "c": 28.278}, "sites": [["Ba", "3a", 0, 0, 0], ["Ta", "6c", 0, 0, 0.1307], ["V", "6c", 0, 0, 0.3984], ["O", "6c", 0, 0, 0.3404], ["O", "9d", 0.5, 0, 0.5], ["O", "18h", 0.1614, 0.8386, 0.0832]], "relaxed_in": "r²SCAN", "starting_structure": "a calculated one, made by putting other elements into a structure from the Materials Project or the Crystallography Open Database and relaxing it with the learned potential PET-OMat", "slab": {"atoms": 80, "thickness_A": 19.9, "surface_cell": {"a": 5.55, "b": 11.4, "gamma": 90.0}}}, "ground_state": {"method": "r²SCAN", "program": "dft", "energy_above_hull_meV_per_atom": 0, "magnetic_order": "none"}, "notes_on_the_results": {"notes": ["Relaxing forms new V–O bonds of 1.62 Å in place of severed ones.", "It moves O atoms by up to 2.9 Å, so the values are of a face that has rearranged, and may no longer end as it was cut.", "The surface stress isn't converged with thickness: a thinner slab gives -0.3 N/m.", "The values leave out spin–orbit coupling, which takes the crystal's gap from 3.07 to 2.97 eV, and can move both band edges."]}, "run_times": {"this_property": ["The learned potential PET-OMat, first guess at the structure, which DFT may not use (16 atoms): 7 s on 4 vCPUs (Intel Xeon).", "The learned potential PET-OMat, screening and relaxations of candidate slabs, 3 runs (at most 128 atoms): from 6.5 min (1 face) to 20 min (13 faces) on 16 vCPUs (AMD EPYC), summing to 34 min.", "r²SCAN relaxation in a fixed cell, 5 runs (6 k-points, cell with vacuum): from 33 s (64 atoms, 8 steps) to 66 s (80 atoms, 10 steps) on 16 vCPUs (AMD EPYC), summing to 3.7 min.", "r²SCAN single point, 8 runs: from 13 s (32 atoms, 36 k-points) to 44 s (80 atoms, 8 k-points, cell with vacuum) on 16 vCPUs (AMD EPYC), summing to 3.3 min.", "r²SCAN single point, 2 runs (16 atoms): 20 s (72 k-points) and 22 s (56 k-points) on 4 vCPUs.", "r²SCAN single point with band energies, 2 runs (bands at 18 k-points, cell with vacuum): 67 s (80 atoms, 8 k-points) and 69 s (96 atoms, 12 k-points) on 16 vCPUs (AMD EPYC).", "r²SCAN single point with band energies, 2 runs (16 atoms, bands at 1 k-point): 7 s (25 k-points) and 8 s (32 k-points) on 4 vCPUs (AMD EPYC).", "HSE06 single point with band energies (16 atoms, 25 k-points, bands at 2 k-points): 16 s on 16 vCPUs (AMD EPYC).", "HSE06 single point, 2 runs (6 k-points, cell with vacuum): 1.7 min (48 atoms) and 2.0 min (64 atoms) on 16 vCPUs (AMD EPYC).", "Together these used 13 vCPU-hours.", "These runs were for 3 cuts of its faces together."]}}